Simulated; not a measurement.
{"formula": "TlBi2", "space_group": "P6/mmm", "property": "optical response and colour of a metal", "method": {"name": "r²SCAN+rVV10", "program": "dft", "known_error": "In our tests on 21 metals, its reflectance near 633 nm missed the measured one by 4 percentage points in the median, but by 19 to 28 in copper, TiN and AuAl₂, and in an earlier test by 38 in VN."}, "notes": ["The spectrum is that of independent particles, without local fields or spin–orbit coupling. The free electrons' damping isn't calculated, but taken as 0.1 eV. The transitions between bands are smeared by 0.1 eV, and their lifetimes, which would smooth peaks and dips, are left out.", "A reflectance is a flat surface's at normal incidence, and the colour is that of its mirror reflection in daylight. They and ε are means over polarisations. The film is free-standing and has that mean ε, and the sunlight is AM1.5G. The sphere is far smaller than the wavelength, and a value for a range is a mean over photon energy. The dip is the lowest clear local minimum from 390 to 750 nm, and its place is only rough.", "The lowest plasmon is taken as the first energy at which ε₁ rises through zero with an ε₂ under 2, or under 5 if that zero is sharp. The strongest peak of energy loss can lie far higher. Over 8 eV ε₁ often grazes zero, so the plasmon can be many eV wide, and another zero could have counted. Its energy hasn't been tested against measurement."], "structure": {"cell": {"a": 5.666, "c": 3.369}, "sites": [["Tl", "1a", 0, 0, 0], ["Bi", "2d", "1/3", "2/3", 0.5]], "relaxed_in": "r²SCAN+rVV10", "starting_structure": "a calculated one from the Materials Project"}, "values": {"unscreened_plasma_energy_of_free_electrons_eV": 7.84, "least_unscreened_plasma_energy_over_polarisations_eV": 7.26, "polarisation_of_plasmon_and_onset": "along c", "lowest_plasmon_eV": 11.66, "interband_onset_eV": null, "reflectance_percent": {"450 nm": 63, "550 nm": 67, "633 nm": 76, "650 nm": 75}, "permittivity_at_633_nm": {"ε1": -21, "ε2": 18}, "dip_in_reflectance": {"wavelength_nm": 470, "reflectance_percent": 60}, "interband_ε2": {"0.5 eV": 46, "0.75 eV": 46, "1 eV": 38, "1.25 eV": 23, "1.5 eV": 20, "2 eV": 15, "3 eV": 16, "5 eV": 4.5}, "plasmonic_quality_−ε1/ε2_at_633_nm": 1.2, "colour_CIELAB": {"L*": 86, "a*": 5, "b*": 5, "C*": 7}, "sunlight_absorbed_by_an_opaque_piece_percent": 25, "daylight_through_a_10_nm_film_percent": 27, "width_of_hyperbolic_range_eV": 0.0, "absorption_of_a_small_sphere_in_water_um2_per_um3": {"400 to 700 nm": 14, "700 to 1350 nm": 3.1}, "mean_interband_ε2_from_800_to_2500_nm": 35}, "ground_state": {"method": "r²SCAN+rVV10", "program": "dft", "energy_above_hull_meV_per_atom": 18, "magnetic_order": "none"}, "notes_on_the_results": {"notes": ["The free electrons' plasma energy is 7.84 eV (7.3 across c and 8.9 along c). The plasmon is given for light polarised along c, where the crystal conducts best. With the transitions between bands, the lowest plasmon lies at 11.66 eV, where that polarisation's ε₁ rises through zero and ε₂, with the free electrons' part, is 0.56.", "Up to 8 eV, the mean ε₂ of the transitions between bands has a local peak of 19 at 2.8 eV. For light polarised along c, the ε₂ of the transitions between bands is already over 1 at 0.3 eV, the lowest energy that is looked at, so no onset is given. A clear window, in which it stays under 1 just above the plasmon, is looked for only where the plasmon lies under 5 eV.", "At 633 nm, by axis, ε is −16 + 18i across c and −30 + 17i along c. Depending on the polarisation, it reflects 73% across c and 84% along c, a contrast of 11 points.", "Between 0.5 and 5 eV, a small sphere of it in water absorbs with its most prominent peak at 2.95 eV, where its cross-section for each volume is 25 μm² per μm³ and ε is −4.7 + 6.2i for the polarisation that absorbs most. By 5 eV that cross-section has risen further, to 92. The sphere's plasmon needs ε₁ near −3.5 and a small ε₂.", "From 2.63 eV to 2.73 eV, ε₁ is negative for one polarisation and positive for another. But to count as hyperbolic it has to be larger in size than ε₂ in both, and no such range is 0.05 eV wide. Within that stretch it comes nearest at 2.68 eV, where ε is 0.96 + 19i across c and −11 + 6.4i along c."]}, "run_times": {"this_property": ["r²SCAN+rVV10 single point with independent-particle optics (3 atoms, 832 k-points, 26 empty bands): 8.6 min on 4 vCPUs (AMD EPYC)."]}}